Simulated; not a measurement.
{"material": "amorphous Hf₀.₈Ge₀.₂O₂ on Si", "family": "amorphous insulators on silicon, germanium and other cubic channels", "design": {"channel": "Si", "host": "Hf", "guest": "Ge", "share": 0.2, "nitrogen": 0}, "what": "one cell of amorphous Hf₀.₈Ge₀.₂O₂", "formula": "Hf28Ge7O70", "method": "Quenched from the melt with the learned potential PET-MAD, which also gave the vibrations, and relaxed with its cell in r²SCAN (our DFT code). The gap with vibrations is from one snapshot, so its difference from the gap at rest is noisy. A gap is at Γ. It passes over one filled level for every 20 anions, and up to as many empty ones that are spread over fewer than ten atoms. The optical permittivity is from r²SCAN in VASP.", "check_against_measurements": {"summary": "This method failed its check, against internal photoemission from one group on 12 channels and photoemission from seven groups on silicon. Between channels, a change in the insulator's conduction edge over the channel's valence edge was 0.68 eV off (root mean square), where 0.5 was allowed and predicting no change gives 0.70. A change of insulator was 0.69 eV off for electrons, against 0.64, and 0.87 for holes, against 0.92. Without silica, both were about twice as far off as predicting no change. Against internal photoemission, the conduction edges of insulators other than silica lay 0.5 eV too low on silicon, on average, and 0.5 eV too high on germanium. Barriers for holes were 0.7 eV too high on average, and Al₂O₃'s and HfO₂'s on silicon 0.9 to 2.3 eV too high. Nine of the alloy channels weren't compared, SiGe among them. The channel's gap, which the barrier for electrons subtracts, is unchecked, as are the density, the permittivity and the bonds.", "properties": {}}, "caveats": ["By our own rule, a cell is partly crystallised if its cations' strongest Bragg peak is over half a perfect crystal's. Glassy ones have 0.15 to 0.4 of it, and some lie between.", "The hybrid's gaps of these glasses can miss those of real films by about 2 eV either way. Silica's is 9.9 eV against a measured 8.9 (Afanas'ev and Stesmans, 2000)."], "quench_ps": 13.8, "partly_crystallised": false, "density_g_cm3": 7.531, "optical_permittivity_zz": 3.738, "gap_ev": {"r2scan": 4.348, "hse06": 5.42, "dielectric_dependent_pbe0": 6.341, "dielectric_dependent_pbe0_with_vibrations": 5.961}, "cations": {"Ge": {"anions_around": 4.143, "median_bond_angstrom": 1.759}, "Hf": {"anions_around": 6.357, "median_bond_angstrom": 2.115}}, "largest_force_left_ev_angstrom": 0.043, "structure_from_learned_potential": {"lattice_angstrom": [[11.392, 0.0, 0.0], [0.0, 11.392, 0.0], [0.0, 0.0, 11.392]], "sites_fractional": [["O", 0.0713, 0.2089, 0.317], ["Hf", 0.3109, 0.3192, 0.4928], ["Hf", 0.9609, 0.7925, 0.3835], ["O", 0.7163, 0.1289, 0.022], ["Ge", 0.6814, 0.7943, 0.0266], ["O", 0.0919, 0.3842, 0.0495], ["O", 0.4845, 0.5713, 0.1885], ["Ge", 0.5317, 0.4151, 0.968], ["O", 0.6069, 0.5279, 0.6245], ["O", 0.8529, 0.3539, 0.9889], ["Hf", 0.6611, 0.7857, 0.3509], ["O", 0.2979, 0.5908, 0.6288], ["O", 0.7076, 0.9152, 0.9397], ["Hf", 0.5671, 0.3372, 0.675], ["O", 0.9004, 0.3717, 0.4361], ["O", 0.9292, 0.9522, 0.1276], ["O", 0.8228, 0.7301, 0.0592], ["O", 0.6392, 0.6615, 0.9602], ["O", 0.4242, 0.7718, 0.5239], ["Hf", 0.447, 0.91, 0.161], ["O", 0.6195, 0.8298, 0.1624], ["O", 0.3688, 0.0361, 0.2508], ["Hf", 0.5274, 0.8745, 0.6529], ["O", 0.6605, 0.4503, 0.057], ["O", 0.5017, 0.8861, 0.336], ["O", 0.6631, 0.2891, 0.5423], ["O", 0.3333, 0.7814, 0.21], ["Hf", 0.1201, 0.5896, 0.5661], ["O", 0.8098, 0.6884, 0.3373], ["O", 0.9255, 0.7846, 0.7793], ["O", 0.0595, 0.5634, 0.721], ["Hf", 0.553, 0.4666, 0.3086], ["Hf", 0.4929, 0.0565, 0.4083], ["Hf", 0.7447, 0.271, 0.393], ["O", 0.2717, 0.9562, 0.4527], ["O", 0.2243, 0.0009, 0.9272], ["O", 0.7224, 0.4591, 0.3516], ["O", 0.0619, 0.9804, 0.3762], ["Hf", 0.3153, 0.7938, 0.3864], ["O", 0.7959, 0.5565, 0.8248], ["Hf", 0.0569, 0.5356, 0.1182], ["O", 0.5953, 0.2084, 0.784], ["O", 0.1519, 0.7641, 0.666], ["O", 0.8875, 0.5114, 0.1656], ["O", 0.99, 0.6021, 0.9699], ["O", 0.1468, 0.4153, 0.518], ["Hf", 0.9566, 0.0908, 0.256], ["Ge", 0.0185, 0.125, 0.7595], ["O", 0.2952, 0.6099, 0.3993], ["O", 0.0176, 0.7255, 0.2126], ["Hf", 0.0281, 0.2624, 0.4925], ["Hf", 0.3666, 0.9162, 0.8919], ["O", 0.5381, 0.2675, 0.0101], ["O", 0.5755, 0.4489, 0.8257], ["Hf", 0.7145, 0.2751, 0.1063], ["Hf", 0.806, 0.5445, 0.9926], ["O", 0.4597, 0.4413, 0.4541], ["Hf", 0.7898, 0.9977, 0.4968], ["O", 0.0735, 0.2072, 0.8827], ["O", 0.5702, 0.6396, 0.3961], ["Hf", 0.6427, 0.6203, 0.7726], ["Hf", 0.0745, 0.02, 0.0104], ["O", 0.8245, 0.9089, 0.3404], ["O", 0.2497, 0.7105, 0.8695], ["O", 0.9407, 0.0266, 0.8539], ["Hf", 0.3774, 0.6374, 0.0778], ["Hf", 0.1221, 0.9175, 0.5579], ["O", 0.5176, 0.9706, 0.8083], ["O", 0.6636, 0.0964, 0.4], ["Ge", 0.9927, 0.2844, 0.9938], ["O", 0.0561, 0.8322, 0.984], ["O", 0.6785, 0.7899, 0.7315], ["Hf", 0.8102, 0.9075, 0.7919], ["Ge", 0.3076, 0.716, 0.7241], ["O", 0.7673, 0.0153, 0.6675], ["Ge", 0.9561, 0.8052, 0.0979], ["Hf", 0.4663, 0.5967, 0.5424], ["Hf", 0.5815, 0.1057, 0.9192], ["O", 0.9442, 0.8855, 0.5401], ["O", 0.4911, 0.0199, 0.5715], ["O", 0.1419, 0.7676, 0.4405], ["O", 0.428, 0.7962, 0.0085], ["Hf", 0.061, 0.6986, 0.8303], ["O", 0.9767, 0.1604, 0.0801], ["O", 0.9715, 0.2233, 0.655], ["Hf", 0.2151, 0.0896, 0.3344], ["O", 0.6087, 0.3006, 0.2569], ["O", 0.1883, 0.1854, 0.5003], ["O", 0.3468, 0.8689, 0.7182], ["O", 0.0741, 0.5023, 0.2988], ["Ge", 0.23, 0.5084, 0.3035], ["O", 0.4005, 0.3228, 0.6413], ["O", 0.8235, 0.2175, 0.2324], ["O", 0.1396, 0.0422, 0.1728], ["O", 0.9701, 0.6279, 0.4723], ["O", 0.296, 0.3761, 0.313], ["O", 0.1141, 0.0304, 0.6865], ["O", 0.6627, 0.861, 0.5071], ["Hf", 0.8873, 0.5245, 0.3466], ["O", 0.8859, 0.1411, 0.4381], ["O", 0.4053, 0.4975, 0.9787], ["O", 0.3825, 0.1882, 0.4035], ["O", 0.2311, 0.5716, 0.1556], ["O", 0.4723, 0.6876, 0.7255], ["O", 0.4557, 0.0209, 0.0187]]}, "structure_after_r2scan": {"lattice_angstrom": [[11.064, -0.186, 0.137], [-0.186, 11.318, 0.005], [0.137, 0.005, 11.672]], "sites_fractional": [["O", 0.0764, 0.2127, 0.308], ["Hf", 0.3127, 0.3128, 0.503], ["Hf", 0.9664, 0.7976, 0.3816], ["O", 0.7055, 0.1269, 0.0286], ["Ge", 0.6827, 0.791, 0.0288], ["O", 0.0974, 0.3828, 0.0498], ["O", 0.5025, 0.5714, 0.1957], ["Ge", 0.52, 0.4097, 0.967], ["O", 0.6144, 0.5281, 0.634], ["O", 0.8518, 0.3532, 0.9903], ["Hf", 0.6606, 0.787, 0.3499], ["O", 0.299, 0.5887, 0.6316], ["O", 0.7221, 0.9084, 0.9417], ["Hf", 0.5641, 0.3342, 0.6755], ["O", 0.8936, 0.3714, 0.4341], ["O", 0.9254, 0.9486, 0.1301], ["O", 0.8215, 0.7223, 0.0657], ["O", 0.6278, 0.6593, 0.9658], ["O", 0.4193, 0.7741, 0.5336], ["Hf", 0.4484, 0.9119, 0.1597], ["O", 0.6204, 0.8314, 0.1623], ["O", 0.3753, 0.04, 0.249], ["Hf", 0.5401, 0.8844, 0.6585], ["O", 0.6537, 0.4435, 0.0506], ["O", 0.4993, 0.8848, 0.3376], ["O", 0.6567, 0.2837, 0.5406], ["O", 0.3378, 0.7772, 0.2165], ["Hf", 0.1219, 0.5924, 0.5593], ["O", 0.8082, 0.6882, 0.338], ["O", 0.9381, 0.7933, 0.7808], ["O", 0.0557, 0.5656, 0.7124], ["Hf", 0.5318, 0.4564, 0.3179], ["Hf", 0.4837, 0.0522, 0.4156], ["Hf", 0.7368, 0.2686, 0.3904], ["O", 0.2835, 0.9624, 0.4476], ["O", 0.2246, 0.0054, 0.9182], ["O", 0.7097, 0.4557, 0.3549], ["O", 0.0638, 0.9776, 0.3581], ["Hf", 0.3233, 0.7925, 0.3899], ["O", 0.7981, 0.5609, 0.8336], ["Hf", 0.0609, 0.5314, 0.1197], ["O", 0.604, 0.2142, 0.7868], ["O", 0.1568, 0.7684, 0.6523], ["O", 0.8848, 0.5085, 0.1671], ["O", 0.9971, 0.597, 0.9726], ["O", 0.15, 0.4138, 0.51], ["Hf", 0.9551, 0.0947, 0.2466], ["Ge", 0.0241, 0.1354, 0.7549], ["O", 0.2806, 0.6099, 0.4069], ["O", 0.0217, 0.7256, 0.2152], ["Hf", 0.0231, 0.2615, 0.4839], ["Hf", 0.3623, 0.9069, 0.8916], ["O", 0.5197, 0.2622, 0.009], ["O", 0.5593, 0.4481, 0.8265], ["Hf", 0.7068, 0.2741, 0.11], ["Hf", 0.8057, 0.5404, 0.9964], ["O", 0.4583, 0.4402, 0.4804], ["Hf", 0.7885, 0.9974, 0.4979], ["O", 0.0727, 0.2388, 0.8607], ["O", 0.5602, 0.6395, 0.3995], ["Hf", 0.642, 0.6194, 0.781], ["Hf", 0.0753, 0.0164, 0.0083], ["O", 0.8224, 0.9096, 0.3429], ["O", 0.2469, 0.7251, 0.8546], ["O", 0.9428, 0.0377, 0.8516], ["Hf", 0.3918, 0.6345, 0.0916], ["Hf", 0.1303, 0.9261, 0.56], ["O", 0.5256, 0.9678, 0.816], ["O", 0.6609, 0.0912, 0.3986], ["Ge", 0.995, 0.287, 0.9852], ["O", 0.0575, 0.8303, 0.9879], ["O", 0.6882, 0.7856, 0.7348], ["Hf", 0.8152, 0.9094, 0.7909], ["Ge", 0.3098, 0.7264, 0.7096], ["O", 0.7525, 0.0057, 0.6656], ["Ge", 0.9576, 0.8017, 0.1036], ["Hf", 0.4761, 0.6005, 0.5529], ["Hf", 0.575, 0.1113, 0.9201], ["O", 0.9482, 0.8964, 0.5367], ["O", 0.4985, 0.0257, 0.5764], ["O", 0.1431, 0.7788, 0.4393], ["O", 0.4225, 0.7937, 0.0132], ["Hf", 0.0607, 0.6907, 0.829], ["O", 0.978, 0.1597, 0.0679], ["O", 0.9675, 0.2162, 0.6434], ["Hf", 0.2151, 0.0893, 0.3245], ["O", 0.598, 0.2968, 0.2573], ["O", 0.1804, 0.1757, 0.4933], ["O", 0.3525, 0.8805, 0.7161], ["O", 0.0715, 0.4863, 0.2951], ["Ge", 0.229, 0.5034, 0.3085], ["O", 0.3929, 0.298, 0.6491], ["O", 0.822, 0.2212, 0.2289], ["O", 0.1433, 0.0479, 0.1625], ["O", 0.9733, 0.6265, 0.4642], ["O", 0.3282, 0.3905, 0.3132], ["O", 0.1208, 0.0366, 0.6879], ["O", 0.6615, 0.8542, 0.5068], ["Hf", 0.8804, 0.524, 0.3444], ["O", 0.8855, 0.1406, 0.4285], ["O", 0.396, 0.4944, 0.9919], ["O", 0.3877, 0.1937, 0.4038], ["O", 0.237, 0.5686, 0.1647], ["O", 0.4756, 0.6949, 0.7259], ["O", 0.4482, 0.0161, 0.0172]]}, "run_times": ["r²SCAN and HSE06 on the channel's crystal in our DFT code (8 atoms): 26 s on 16 vCPUs (Intel Xeon).", "melt, quench and vibrations of the glass with PET-MAD, 6 runs (105 atoms): 1,122 to 1,193 s each on 4 vCPUs (Intel Xeon).", "r²SCAN relaxation of the glass in our DFT code, 6 runs (105 atoms): 299 to 1,637 s each on 16 vCPUs (Intel Xeon).", "levels of the glass in our DFT code, once with HSE06 and twice with dielectric-dependent PBE0, 6 runs (105 atoms): 559 to 3,301 s each on 16 vCPUs (Intel Xeon).", "melt and quench of the insulator on the channel with PET-MAD, 10 runs (224 atoms): 444 to 1,572 s each on 16 vCPUs (AMD EPYC, Intel Xeon).", "r²SCAN relaxation of the stack in our DFT code, 10 runs (224 atoms): 157 to 998 s each on 16 vCPUs (AMD EPYC, Intel Xeon)."]}